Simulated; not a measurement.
{"formula": "BaAl4S7", "space_group": "Pmn2_1", "property": "Seebeck coefficient against doping and temperature", "of": {"carriers": "electrons"}, "method": {"name": "Boltzmann equation at a constant relaxation time, on HSE06's bands with spin–orbit coupling, as our own script fitted them to its levels and r²SCAN's", "program": "The DFT code and BoltzTraP2 26.3.1", "known_error": "In our only tests with gaps over 1 eV in r²SCAN, on three oxides and TiCoSb, whose gaps reach 2.2 eV, it fell short of all 14 measured coefficients, typically by a third. Our checks add no k-points between the lines that a note describes, so a value can occasionally be off by several times what they show, above all where many bands cross near an edge, as in a supercell."}, "notes": ["Each mass is that of one parabolic band with as many electrons and the same conductivity or Seebeck coefficient.", "The values without an axis are for grains of all orientations side by side.", "While one sign of carrier conducts, the coefficient depends on how the relaxation time changes with energy, and not on its length. The second set of values has scattering in proportion to the density of states, which in doped crystals missed measurements by more, nearly always falling short, and sometimes had the wrong sign.", "Doping only moves the Fermi level in the static crystal's bands, which is crude at 10²¹ per cm³. Phonon drag and polarons are left out, and whether the crystal can be so doped or so heated isn't calculated.", "The remaining notes are on the crystal's structure and ground state.", "The gap in r²SCAN is typically 20 to 30% too narrow, by our tests."], "values": {"net_doping_per_cm3": [1e+18, 1e+19, 1e+20, 1e+21], "seebeck_coefficient_microvolt_per_K": {"300 K": [-439, -246, -92, -44], "600 K": [-549, -354, -182, -80], "900 K": [-630, -433, -249, -109]}, "seebeck_coefficient_with_scattering_by_density_of_states_microvolt_per_K": {"300 K": [-392, -201, -48, -2], "600 K": [-475, -278, -97, -4], "900 K": [-532, -334, -146, -18]}, "seebeck_coefficient_by_axis_microvolt_per_K": {"a": {"300 K": [-441, -248, -95, -39], "600 K": [-552, -356, -183, -69], "900 K": [-626, -429, -243, -92]}, "b": {"300 K": [-439, -246, -93, -34], "600 K": [-551, -355, -184, -89], "900 K": [-640, -443, -261, -141]}, "c": {"300 K": [-434, -240, -80, -75], "600 K": [-539, -344, -176, -119], "900 K": [-638, -442, -264, -144]}}, "conductivity_over_relaxation_time_1e18_per_ohm_m_s": {"300 K": [0.057, 0.56, 5.4, 40], "600 K": [0.053, 0.52, 5.0, 36], "900 K": [0.046, 0.46, 4.3, 32]}, "conductivity_over_relaxation_time_by_axis_1e18_per_ohm_m_s": {"a": {"300 K": [0.12, 1.2, 11, 86], "600 K": [0.11, 1.1, 11, 76], "900 K": [0.097, 0.97, 9.2, 65]}, "b": {"300 K": [0.02, 0.2, 1.9, 13], "600 K": [0.019, 0.18, 1.8, 13], "900 K": [0.016, 0.16, 1.6, 12]}, "c": {"300 K": [0.032, 0.31, 2.8, 19], "600 K": [0.028, 0.27, 2.5, 20], "900 K": [0.024, 0.24, 2.2, 19]}}, "fermi_level_above_the_conduction_band_bottom_eV": {"300 K": [-0.07, 0.0, 0.11, 0.33], "600 K": [-0.19, -0.07, 0.08, 0.31], "900 K": [-0.35, -0.17, 0.02, 0.29]}, "conductivity_mass_in_electron_masses": {"300 K": [0.5, 0.5, 0.53, 0.71], "600 K": [0.53, 0.54, 0.57, 0.78], "900 K": [0.62, 0.62, 0.65, 0.87]}, "seebeck_mass_in_electron_masses": {"300 K": [0.66, 0.66, 0.7, 1.5], "600 K": [0.77, 0.78, 0.88, 1.4], "900 K": [0.96, 0.97, 1.0, 1.3]}, "highest_power_factor_over_relaxation_time_1e10_W_per_m_K2_s": {"300 K": 9.4, "600 K": 26, "900 K": 41}, "doping_at_that_power_factor_per_cm3": {"300 K": 6e+20, "600 K": 6e+20, "900 K": 6e+20}, "seebeck_coefficient_at_that_power_factor_microvolt_per_K": {"300 K": -60, "600 K": -102, "900 K": -136}, "with_a_coefficient_of_at_least_100_microvolt_per_K": {"highest_power_factor_over_relaxation_time_1e10_W_per_m_K2_s": {"300 K": null}, "doping_at_that_power_factor_per_cm3": {"300 K": null}, "seebeck_coefficient_at_that_power_factor_microvolt_per_K": {"300 K": null}}, "gap_of_these_bands_eV": 4.15}, "structure": {"cell": {"a": 14.908, "b": 6.253, "c": 5.924}, "sites": [["Ba", "2a", 0, 0.1566, 0], ["Al", "4b", 0.1194, 0.6711, 0.4009], ["Al", "4b", 0.2479, 0.1848, 0.4179], ["S", "2a", 0, 0.856, 0.5152], ["S", "4b", 0.1168, 0.3283, 0.5058], ["S", "4b", 0.1193, 0.6939, 0.0232], ["S", "4b", 0.2511, 0.1672, 0.0286]], "relaxed_in": "r²SCAN", "starting_structure": "a measured one from the Crystallography Open Database"}, "ground_state": {"method": "r²SCAN", "program": "dft", "energy_above_hull_meV_per_atom": 0, "magnetic_order": "none"}, "notes_on_the_results": {"notes": ["The bands are r²SCAN's, corrected by a fit to HSE06's own levels at 35 k-points. Near the edges the fit misses a point that is left out of it by about 6 meV, on average.", "The bands have a gap of 4.15 eV, against a gap of 3.58 eV in r²SCAN with spin–orbit coupling.", "The sums count the calculated bands' states within 1.2 eV of the band edges, with BoltzTraP2's limit on the Fermi function's argument (fd._FD_XMAX) set to 60. For the second set, our script finds the mean squared velocity at each energy in bins of 0.005 meV, on up to eight randomly shifted k-meshes.", "BoltzTraP2 interpolated the bands from 846 k-points that symmetry leaves distinct, and misses further points near the edges by about 1 meV. The crystal's lattice planes lie up to 14.9 Å apart, so each k-point near a band edge was put on a line of 16 across the zone, at right angles to those planes. As a check, the sums were repeated with lines of half as many, and with a Fourier series that is smoother from one line to the next, each time with other random shifts. That changes the given tables of Seebeck coefficients and conductivities by 2% or less, with a coefficient's size taken as at least 86 μV/K and at most 500. Any that it changes by over 5%, or doesn't give, is null, as is an axis's coefficient wherever its conductivity is. So is any mass or power factor that rests on one, or itself changes by over 10%, or whose best doping isn't settled.", "The highest power factor is sought among the dopings of 10¹⁷ to 10²¹ per cm³ that give the coefficient the carriers' own sign, and leave the Fermi level within 0.5 eV of the gap. At 300 K its coefficient is under 100 μV/K in size, so the carriers' own conduction of heat would leave a poor thermoelectric."]}, "run_times": {"this_property": ["r²SCAN+SOC single point with band energies, 12 runs (24 atoms, 18 k-points): from 27 s (bands at 5 k-points) to 6.0 min (bands at 96 k-points) on 16 vCPUs, summing to 31 min.", "Gaussian-process model of a hybrid's correction to the bands, 3 runs: 1 to 2 s each on 4 vCPUs (Intel Xeon), summing to 5 s.", "HSE06+SOC single point with band energies, 2 runs (24 atoms, 8 k-points, light settings): 5.2 min (bands at 12 k-points) and 8.6 min (bands at 18 k-points) on 32 vCPUs (AMD EPYC).", "BoltzTraP2, band interpolation and Boltzmann transport, 3 runs (24 atoms, 40 bands): from 19 s (444 irreducible k-points) to 44 s (846 irreducible k-points) on 4 vCPUs (AMD EPYC), summing to 1.7 min.", "Together these used 16 vCPU-hours."]}}